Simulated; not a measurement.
{"formula": "Ti2MnFe3", "space_group": "P6_3/mmc", "property": "orbital make-up of the electronic states", "method": {"name": "r²SCAN, with Löwdin's projections of the states", "program": "our DFT code", "known_error": "In our tests on 61 crystals, our DFT code and VASP agreed within 0.05 eV on a centre and 1 point on a share nine times in ten, but another choice of orbitals often changes a share by 10 to 60% of itself, and typically moves a centre by 0.1 eV, or by 0.3 for an early metal's d and 0.7 for a metal's p."}, "notes": ["Our DFT code projects the states on free atoms' orbitals, made orthogonal by Löwdin's method, and our own script averages over energy, so counts and shares are approximate.", "A shell's centre is the mean energy of the middle 80% of its filled states, over all its element's atoms, and its marks are the means around their 10% and 90% points. Its count includes its share of the bonds, so a formally empty shell has one too.", "Energies are from the Fermi level, and states are counted down to −12 eV, or −17 for Ti 3d. A shell may have gaps between its marks, so its centre is a mean and needn't be a level. Weight in a distant band can pull a mark far out, and the centre too.", "Densities of states are of both spins, and are converged to about 5%, except beside narrow peaks and in dips. Those at the Fermi level are averaged over about 0.1 eV, so beside a steep edge they take in its tail.", "The rest of the states lies in shells that aren't named, such as most elements' outer s, or in no orbital, as between the atoms. Most metals' empty p shells aren't projected on, so their neighbours' counts and shares take in part of that weight.", "The remaining notes are on the crystal's structure and ground state.", "r²SCAN puts the magnetic metals Cr, Fe and Co too low in energy beside many of their compounds, so one that has been made can seem unstable, most of all where that element is among its competing phases.", "r²SCAN can give a metal moments that are too large, or that the real one lacks, and can choose the wrong order."], "values": {"filled_shells": {"Ti 3d": {"electrons_per_atom": 2.9, "centre_eV": -1.89, "lower_mark_eV": -3.9, "upper_mark_eV": -0.7}, "Mn 3d": {"electrons_per_atom": 5.8, "centre_eV": -2.19, "lower_mark_eV": -4.1, "upper_mark_eV": -0.7}, "Fe 3d": {"electrons_per_atom": 6.8, "centre_eV": -2.52, "lower_mark_eV": -4.3, "upper_mark_eV": -0.9}}, "states_at_the_fermi_level_per_eV_per_atom": 0.47, "mean_states_per_eV_per_atom_in_ranges_from_the_fermi_level": {"−1.5 to 0 eV": 1.25, "−0.3 to 0 eV": 0.42, "0 to 0.3 eV": 0.44, "0 to 1.5 eV": 1.07}, "shares_at_the_fermi_level_percent": {"Fe 3d": 33, "Ti 3d": 28, "Mn 3d": 18, "the rest": 21}, "states_at_the_fermi_level_per_eV_per_atom_of_its_element": {"Ti 3d": 0.39, "Mn 3d": 0.51, "Fe 3d": 0.31}}, "structure": {"cell": {"a": 4.817, "c": 8.075}, "sites": [["Ti", "4f", "1/3", "2/3", 0.0634], ["Mn", "2a", 0, 0, 0], ["Fe", "6h", 0.8308, 0.6616, 0.25]], "relaxed_in": "r²SCAN", "starting_structure": "a calculated one from the Open Quantum Materials Database"}, "ground_state": {"method": "r²SCAN", "program": "our DFT code", "energy_above_hull_meV_per_atom": 18, "magnetic_order": "ferrimagnetic"}, "notes_on_the_results": {"notes": ["Within 1.5 eV of the Fermi level the density of states, per eV and atom and averaged over about 0.1 eV, is highest (2.20) at −1.15 eV. Within 1.5 eV of the Fermi level it is lowest (0.38) at −0.20 eV."]}, "run_times": {"this_property": ["Our DFT code, r²SCAN single point with density of states (12 atoms, 405 k-points, 2,048-point k-mesh for the density of states, spin-polarised): 39 s on 16 vCPUs (AMD EPYC)."]}}